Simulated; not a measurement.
{"formula": "La3Pd4In2", "space_group": "C2/m", "property": "electric field gradients and quadrupole couplings", "method": {"name": "r²SCAN", "program": "our DFT code", "known_error": "In our tests on 74 crystals, 83 quadrupole couplings of various elements lay typically 10% from the measured ones, and within 25% four times in five, though small ones can be far off."}, "notes": ["The gradients are for atoms at rest. Vzz is the tensor's principal value of largest size. A coupling is the size of eQVzz/h, for the isotope's tabulated quadrupole moment Q (Stone, IAEA, INDC(NDS)-0833, 2021). A site's number counts its element's sites in the structure's order.", "Spin–orbit coupling is left out, which can move the gradients at and beside In. In our tests it moved some heavy elements' by next to nothing, and Bi's in Bi₂Se₃ by over half."], "caution": "Some of these results are doubtful; see the notes after them.", "values": {"sites": {"La1": {"Vzz_1e21_V_per_m2": -8.8, "asymmetry": 0.89, "isotope": "139La", "quadrupole_coupling_size_MHz": 43.8, "highest_NQR_line_MHz": 8.59}, "La2": {"Vzz_1e21_V_per_m2": -5.71, "asymmetry": 0.26, "isotope": "139La", "quadrupole_coupling_size_MHz": 28.4, "highest_NQR_line_MHz": 6.05}, "Pd1": {"Vzz_1e21_V_per_m2": 14.5, "asymmetry": 0.41, "isotope": "105Pd", "quadrupole_coupling_size_MHz": 232, "highest_NQR_line_MHz": 67.4}, "Pd2": {"Vzz_1e21_V_per_m2": 13.0, "asymmetry": 0.14, "isotope": "105Pd", "quadrupole_coupling_size_MHz": 207, "highest_NQR_line_MHz": 61.9}, "In": {"Vzz_1e21_V_per_m2": 13.0, "asymmetry": 0.1, "Vzz_axis": "at 74° to its shortest bond (to Pd)", "isotope": "115In", "quadrupole_coupling_size_MHz": 243, "highest_NQR_line_MHz": 40.5}}}, "structure": {"cell": {"a": 10.278, "b": 4.669, "c": 8.974, "beta": 94.65}, "sites": [["La", "2a", 0, 0, 0], ["La", "4i", 0.3731, 0, 0.6117], ["Pd", "4i", 0.0821, 0, 0.6325], ["Pd", "4i", 0.2769, 0, 0.9104], ["In", "4i", 0.3231, 0, 0.2166]], "relaxed_in": "r²SCAN", "starting_structure": "a calculated one from the Alexandria database"}, "ground_state": {"method": "r²SCAN", "program": "our DFT code", "energy_above_hull_meV_per_atom": 53, "magnetic_order": "none"}, "notes_on_the_results": {"notes": ["By Löwdin's projections, In's p orbital along the axis of Vzz holds 0.73 electrons, and the two across it 0.82 each on average. These counts move charge from anions to cations, so they compare only between sites with like neighbours, and to about 0.03 electron. In our tests an imbalance of under 0.2 electron followed the gradient poorly.", "The gradient at Pd1 and Pd2 is what is left of large parts that cancel. In our repeats of gradients over 0.3 × 10²¹ V/m² that passed our other checks, our DFT code's and VASP's sizes differed by over a quarter at 3 of 36 sites of Pd and 12 of 55 of Pt.", "At La1, La2, Pd1 and Pd2, a coarser mesh of k-points may change the gradient by up to a quarter, or by 0.04 × 10²¹ V/m² where it is small.", "Where the asymmetry is near 1, Vzz's sign and axis say little."]}, "run_times": {"this_property": ["Our DFT code, r²SCAN single point with electric field gradients, 2 runs (9 atoms): 20 s (960 k-points) and 40 s (1,920 k-points) on 16 vCPUs (AMD EPYC).", "Our DFT code, r²SCAN single point (9 atoms, 432 k-points): 16 s on 16 vCPUs (AMD EPYC).", "Together these used 20 vCPU-minutes."]}}